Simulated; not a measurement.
{"formula": "Mg2ZnO3", "space_group": "P-3m1", "property": "spin–orbit splittings at the band edges", "method": {"name": "r²SCAN with spin–orbit coupling", "program": "dft", "known_error": "In our tests on 11 semiconductors with no atom heavier than tellurium, r²SCAN's split-off energies were typically 5% under the measured ones (in Carrier and Wei, arXiv:cond-mat/0403409), while its gaps are usually too narrow, and its spin splittings have had only one test against measurement (Sakano et al., arXiv:1205.3005)."}, "notes": ["The bands, and so the gap, were made self-consistent with spin–orbit coupling, with no atom moved.", "The crystal has an inversion, which with time reversal keeps every level twofold, so no band's spins are split.", "The remaining notes are on the crystal's structure and ground state.", "The gap in r²SCAN is typically 20 to 30% too narrow, by our tests."], "caution": "The crystal's structure or ground state is in some doubt; see the notes after the results.", "structure": {"cell": {"a": 2.991, "c": 7.307}, "sites": [["Mg", "2d", "1/3", "2/3", 0.3341], ["Zn", "1a", 0, 0, 0], ["O", "1b", 0, 0, 0.5], ["O", "2d", "1/3", "2/3", 0.8283]], "relaxed_in": "r²SCAN", "starting_structure": "a calculated one from the Materials Project"}, "values": {"r²SCAN_gap_without_the_coupling_eV": 3.9, "r²SCAN_gap_with_the_coupling_eV": 3.89, "valence_top_at": "A", "conduction_bottom_at": "Γ", "valence_spin_splitting_meV": 0, "valence_spin_splitting_coefficient_α_eV_Å": 0, "conduction_spin_splitting_meV": 0, "conduction_spin_splitting_coefficient_α_eV_Å": 0}, "ground_state": {"method": "r²SCAN", "program": "dft", "energy_above_hull_meV_per_atom": 34, "magnetic_order": "none"}, "notes_on_the_results": {"notes": ["Without the coupling, neither edge is a threefold level that lies clear of the other bands, so no split-off energy is given.", "The remaining notes are on the crystal's structure and ground state.", "Learned potentials relaxed some other structures of this formula and put them higher, and DFT didn't calculate them, so one may still be lower."]}, "run_times": {"this_property": ["r²SCAN+SOC single point with band energies (6 atoms, 243 k-points, with a search for the band edges): 7 s on 16 vCPUs (AMD EPYC)."]}}